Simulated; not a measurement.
{"formula": "PdTeSe3", "space_group": "P-1", "property": "orbital make-up of the electronic states", "method": {"name": "r²SCAN+rVV10, with Löwdin's projections of the states", "program": "our DFT code", "known_error": "In our tests on 61 crystals, our DFT code and VASP agreed within 0.05 eV on a centre and 1 point on a share nine times in ten, but another choice of orbitals often changes a share by 10 to 60% of itself, and typically moves a centre by 0.1 eV, or by 0.3 for an early metal's d and 0.7 for a metal's p."}, "notes": ["Our DFT code projects the states on free atoms' orbitals, made orthogonal by Löwdin's method, and our own script averages over energy, so counts and shares are approximate.", "A shell's centre is the mean energy of the middle 80% of its filled states, over all its element's atoms, and its marks are the means around their 10% and 90% points. Its count includes its share of the bonds, so a formally empty shell has one too.", "Energies are from the valence-band top, and states are counted down to −12 eV, or −17 for Te 5s, Te 5p and Se 4p. A shell may have gaps between its marks, so its centre is a mean and needn't be a level. Weight in a distant band can pull a mark far out, and the centre too.", "The shares of the highest filled and the lowest empty state are means over any states that are degenerate with them. Those within 0.3 eV can differ, since a flatter band nearby can outweigh that state.", "The rest of the states lies in shells that aren't named, such as most elements' outer s, or in no orbital, as between the atoms. Most metals' empty p shells aren't projected on, so their neighbours' counts and shares take in part of that weight.", "These states are calculated without spin–orbit coupling, which would split Se 4p and Te 5p.", "The remaining notes are on the crystal's structure and ground state.", "Without spin–orbit coupling, a narrow gap in r²SCAN+rVV10 of a compound of Sb, Te, Hg or Tl can be too wide as well as too narrow."], "structure": {"cell": {"a": 5.864, "b": 6.692, "c": 6.877, "alpha": 90.09, "beta": 85.24, "gamma": 86.63}, "sites": [["Pd", "1a", 0, 0, 0], ["Pd", "1b", 0, 0, 0.5], ["Te", "2i", 0.2071, 0.4749, 0.2357], ["Se", "2i", 0.1191, 0.2409, 0.7334], ["Se", "2i", 0.1341, 0.7525, 0.7347], ["Se", "2i", 0.3771, 0.0056, 0.146]], "relaxed_in": "r²SCAN+rVV10", "starting_structure": "a calculated one from the Alexandria database"}, "values": {"filled_shells": {"Pd 4d": {"electrons_per_atom": 8.9, "centre_eV": -3.56, "lower_mark_eV": -5.5, "upper_mark_eV": -1.7}, "Te 5s": {"electrons_per_atom": 1.9, "centre_eV": -10.99, "lower_mark_eV": -14.6, "upper_mark_eV": -6.9}, "Te 5p": {"electrons_per_atom": 3.8, "centre_eV": -2.75, "lower_mark_eV": -7.0, "upper_mark_eV": -0.6}, "Se 4p": {"electrons_per_atom": 4.2, "centre_eV": -3.37, "lower_mark_eV": -6.2, "upper_mark_eV": -0.9}}, "shares_within_0.3_eV_of_the_valence_band_top_percent": {"Se 4p": 75, "Te 5p": 16, "Pd 4d": 5, "Te 5s": 1, "the rest": 2}, "shares_within_0.3_eV_of_the_conduction_band_bottom_percent": {"Se 4p": 53, "Pd 4d": 25, "Te 5p": 13, "the rest": 8}, "shares_of_the_highest_filled_state_percent": {"Se 4p": 72, "Te 5p": 14, "Pd 4d": 11, "Te 5s": 2, "the rest": 2}, "shares_of_the_lowest_empty_state_percent": {"Se 4p": 50, "Pd 4d": 28, "Te 5p": 12, "Te 5s": 1, "the rest": 10}}, "ground_state": {"method": "r²SCAN+rVV10", "program": "our DFT code", "energy_above_hull_meV_per_atom": 69, "magnetic_order": "none"}, "run_times": {"this_property": ["Our DFT code, r²SCAN+rVV10 single point with density of states (10 atoms, 5×5×5 k-mesh, 720-point k-mesh for the density of states): 57 s on 16 vCPUs (AMD EPYC)."]}}